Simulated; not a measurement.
{"material": "Sb on InAlP₂(001)", "family": "semiconductors under one contact", "design": {"semiconductor": "InAlP2", "face": "(001)", "contact": "Sb"}, "name": "Sb on InAlP₂(001)", "semiconductor": "InAlP2", "semiconductor_face": "(001)", "contact": "Sb", "contact_structure": "arsenic type", "contact_space_group": "R-3m", "spin": "none, so any magnetic order is left out", "terminating_element": null, "segregated_element": null, "method": "Periodic cells of alternating semiconductor and contact, each with two interfaces and its own orientation of the contact, which takes the strain. The learned potential PET-MAD chose each cell's endings and arrangement. Our DFT code then relaxed all but the semiconductor's middle in r²SCAN (PAW, 480 eV). A barrier joins r²SCAN's Fermi level to the bulk's HSE06 band edges through the electrostatic potential in that middle, with spin–orbit coupling in the valence edge. It and the interface energy are means of the cell's two interfaces. The interface energy is against the bulk semiconductor and the strained contact, whose strain energy is the learned potential's, at the chemical potentials given, which are in the middle of any range that is left free, and against the pure element for any added atoms. That with no reservoir has each cell at the potentials that favour it least, of those that the two crystals allow with the difference between the two mixed elements held as given. A relaxation has settled once its forces are under 0.12 eV/Å and the next step promises under 0.03 eV, or once they are under 0.35 eV/Å and two steps have gained under 0.03 eV.", "check_against_measurements": {"summary": "The calculated electron barriers were compared with 84 published values, for cleanly laid metals and a few silicides on 16 semiconductors, and their difference between two semiconductors under one contact was 0.42 eV off (root mean square), or 0.38 eV without two partly finished cases. Diamond, SiC, GaN and ZnO were then set aside, as their barriers had been 0.6 to 1.2 eV off in separate checks of changing the contact, and on the other eleven it was 0.30 eV off, against 0.58 eV for predicting none, with barriers that were 0.16 eV too low on average, and nearly 0.4 eV on ZnS, ZnTe and CdTe. The difference between two contacts on one III–V crystal was worse than predicting none, and so was that between two nitrides or other such compounds on Si or Ge. On Ge, counting a later comparison, six of the seven contacts that were calculated under 0.35 eV measure 0.49 to 0.60. The ordered alloys, InAs, GaSb, AlSb, AlP, BP, BAs, BeTe, CdSe, the polar faces of CdS, compound contacts on any of these but Si and Ge, hole barriers, interface energies and the effect of changing the face are unchecked.", "properties": {"electron barrier": {"bar": "missed, with an error in a change of 0.42 eV, against a bar of 0.40 and 1.50 for predicting no change, once two partly finished cases are counted", "least_change_taken_as_resolved": "0.45 eV"}}, "failed": {"a barrier's change between two contacts on one III–V crystal": "an error in a change of 0.22 eV, against a bar of 0.40 and 0.17 for predicting no change", "a barrier's change between two nitrides or other such compounds on Si or Ge": "an error in a change of 0.36 eV, against a bar of 0.40 and 0.26 for predicting no change"}}, "notes": ["every interface is clean and at 0 K; the search lets the outer 3 to 4 Å of each crystal mix, which for a reactive metal can take up most or all of the contact, as that may be only 11 Å thick", "the search is short and can miss the lowest arrangement, and the barriers have no image lowering or band bending", "the k-mesh is shifted to leave out the zone's centre, so states at a band's very edge aren't sampled; a negative barrier means that the Fermi level lies in the band, and its size is rough", "VASP supplied the band edges' small steps from the k-mesh to the true extrema, and the spin–orbit shift", "the two mixed elements' chemical potentials differ as the energies of formation of InP and AlP do, or as nearly as the contact allows", "InAlP₂ is an ordered crystal, which stands for the alloy with equal parts"], "caution": "Some of these results are doubtful; see the notes after them.", "electron_barrier_eV": 1.13, "hole_barrier_eV": 1.1, "hse06_band_gap_eV": 2.23, "interface_energy_J_per_m2": 0.63, "interface_energy_with_no_reservoir_J_per_m2": 0.8, "values_are": "means over the cells", "cells_without_a_result": 0, "barrier_standard_error_eV": 0.1, "barrier_standard_error_is": "from the difference between a cell's two interfaces", "chemical_potentials_against_the_elements_eV": {"In": -0.36, "Al": -1.1, "P": -0.36, "Sb": 0.0}, "cells": [{"contact_face": "(01-12)", "contact_strains_percent": [3.3, -2.6], "area_angstrom2": 80.5, "formula": "Al20In24P40Sb39", "electron_barrier_eV": 1.19, "hole_barrier_eV": 1.04, "interface_energy_J_per_m2": 0.66, "rough_electron_barriers_at_the_semiconductors_upper_and_lower_faces_from_the_field_in_its_middle_eV": [1.38, 1.01], "k_mesh": [4, 4, 1], "largest_force_eV_per_angstrom": 0.054, "relaxation_settled": true, "thickest_mixed_layer_angstrom": 0.3, "contact_atoms": 39, "contact_atoms_over_3.6_angstrom_from_the_semiconductors": 25, "structure_from_the_learned_potential": {"lattice_angstrom": [[4.012, 8.024, 0.0], [-8.024, 4.012, 0.0], [-1.003, -1.056, 39.958]], "species": ["Sb", "Sb", "Sb", "Sb", "Sb", "Sb", "Sb", "Sb", "In", "In", "In", "In", "Sb", "P", "P", "P", "P", "P", "Al", "Al", "Al", "Al", "Al", "P", "P", "P", "P", "P", "In", "In", "In", "In", "In", "P", "P", "P", "P", "P", "Al", "Al", "Al", "Al", "Al", "P", "P", "P", "P", "P", "In", "In", "In", "In", "In", "P", "P", "P", "P", "P", "Al", "Al", "Al", "Al", "Al", "P", "P", "P", "P", "P", "In", "In", "In", "In", "In", "P", "P", "P", "P", "P", "Al", "Al", "Al", "Al", "Al", "P", "P", "P", "P", "P", "In", "In", "In", "In", "In", "Sb", "Sb", "Sb", "Sb", "Sb", "Sb", "Sb", "Sb", "Sb", "Sb", "Sb", "Sb", "Sb", "Sb", "Sb", "Sb", "Sb", "Sb", "Sb", "Sb", "Sb", "Sb", "Sb", "Sb", "Sb", "Sb", "Sb", "Sb", "Sb", "Sb"], "cartesian_positions_angstrom": [[-0.471, 3.426, -12.7], [-2.526, 9.418, -12.605], [1.548, 7.482, -12.336], [-4.558, 5.44, -12.562], [0.198, 0.576, -12.654], [-3.823, 2.583, -12.62], [2.204, 4.572, -12.416], [-1.849, 6.584, -12.485], [2.023, 6.012, -9.885], [-2.103, 2.832, -9.867], [-5.949, 5.372, -9.887], [-1.999, 5.683, -9.777], [-1.998, 10.434, -9.708], [-0.027, 1.991, -8.469], [-4.028, 6.016, -8.27], [0.055, 5.999, -8.291], [-3.995, 2.01, -8.221], [-4.026, 10.062, -8.234], [0.053, 3.956, -7.05], [-4.013, 7.995, -6.982], [-0.037, 0.089, -7.014], [-0.002, 7.991, -6.989], [-4.009, 4.043, -6.928], [-6.05, 4.022, -5.698], [2.015, 4.008, -5.699], [1.996, 8.033, -5.699], [-1.956, 4.0, -5.711], [-2.005, 8.019, -5.704], [-2.006, 10.03, -4.14], [-6.018, 6.018, -4.14], [2.006, 6.018, -4.14], [-2.006, 2.006, -4.14], [-2.006, 6.018, -4.14], [0.0, 10.03, -2.588], [-4.012, 6.018, -2.588], [-4.012, 10.03, -2.588], [0.0, 2.006, -2.588], [0.0, 6.018, -2.588], [-4.012, 4.012, -1.294], [-4.012, 8.024, -1.294], [0.0, 0.0, -1.294], [0.0, 4.012, -1.294], [0.0, 8.024, -1.294], [-6.018, 4.012, 0.0], [2.006, 4.012, 0.0], [2.006, 8.024, 0.0], [-2.006, 4.012, 0.0], [-2.006, 8.024, 0.0], [-2.006, 10.03, 1.552], [-6.018, 6.018, 1.552], [2.006, 6.018, 1.552], [-2.006, 2.006, 1.552], [-2.006, 6.018, 1.552], [0.0, 10.03, 3.104], [-4.012, 6.018, 3.104], [-4.012, 10.03, 3.104], [0.0, 2.006, 3.104], [0.0, 6.018, 3.104], [-4.012, 4.012, 4.398], [-4.012, 8.024, 4.398], [0.0, 0.0, 4.398], [0.0, 4.012, 4.398], [0.0, 8.024, 4.398], [-6.018, 3.997, 5.688], [2.006, 4.011, 5.685], [2.007, 8.024, 5.696], [-2.006, 4.003, 5.689], [-2.003, 8.016, 5.695], [-6.028, 6.011, 7.232], [-2.008, 2.006, 7.261], [2.003, 6.014, 7.251], [-1.998, 10.021, 7.261], [-2.011, 6.006, 7.252], [0.008, 2.034, 8.803], [-4.032, 5.981, 8.784], [0.007, 10.015, 8.828], [-4.013, 10.012, 8.795], [-0.005, 6.004, 8.806], [0.007, 0.012, 10.064], [-4.037, 7.98, 10.078], [-0.009, 7.996, 10.122], [-4.0, 4.004, 10.129], [0.014, 4.025, 10.146], [-2.048, 7.97, 11.368], [2.027, 7.995, 11.364], [-6.031, 3.946, 11.384], [2.029, 4.049, 11.438], [-1.996, 4.031, 11.448], [2.648, 6.063, 12.998], [-6.061, 5.972, 12.899], [-2.425, 9.963, 12.962], [-1.982, 6.05, 13.046], [-2.105, 1.96, 12.932], [0.295, 6.795, 14.717], [-0.237, 9.608, 14.785], [-0.076, 2.395, 14.875], [-3.976, 5.446, 14.966], [-7.353, 3.803, 15.54], [-4.985, 8.008, 15.563], [-3.754, 8.566, 18.155], [0.104, 6.479, 17.652], [-5.903, 4.466, 18.019], [-1.808, 2.512, 18.135], [-4.635, 11.34, 18.151], [-0.517, 9.417, 18.089], [-6.462, 7.385, 17.999], [-2.593, 5.325, 17.99], [1.192, 3.517, 21.263], [-2.833, 5.488, 21.146], [3.154, 7.531, 21.215], [-0.817, 9.501, 21.097], [0.484, 6.378, 21.275], [-3.492, 8.346, 21.26], [-1.512, 2.363, 21.055], [-5.522, 4.321, 21.22], [-1.783, 2.506, 24.358], [-5.818, 4.481, 24.209], [0.209, 6.486, 24.207], [-3.828, 8.477, 24.291], [-2.49, 5.333, 24.203], [-6.533, 7.333, 24.2], [-0.48, 9.356, 24.38], [-4.507, 11.33, 24.314]]}, "structure_relaxed_in_r2scan": {"lattice_angstrom": [[4.012, 8.024, 0.0], [-8.024, 4.012, 0.0], [-0.88, -0.977, 40.041]], "species": ["Sb", "Sb", "Sb", "Sb", "Sb", "Sb", "Sb", "Sb", "In", "In", "In", "In", "Sb", "P", "P", "P", "P", "P", "Al", "Al", "Al", "Al", "Al", "P", "P", "P", "P", "P", "In", "In", "In", "In", "In", "P", "P", "P", "P", "P", "Al", "Al", "Al", "Al", "Al", "P", "P", "P", "P", "P", "In", "In", "In", "In", "In", "P", "P", "P", "P", "P", "Al", "Al", "Al", "Al", "Al", "P", "P", "P", "P", "P", "In", "In", "In", "In", "In", "P", "P", "P", "P", "P", "Al", "Al", "Al", "Al", "Al", "P", "P", "P", "P", "P", "In", "In", "In", "In", "In", "Sb", "Sb", "Sb", "Sb", "Sb", "Sb", "Sb", "Sb", "Sb", "Sb", "Sb", "Sb", "Sb", "Sb", "Sb", "Sb", "Sb", "Sb", "Sb", "Sb", "Sb", "Sb", "Sb", "Sb", "Sb", "Sb", "Sb", "Sb", "Sb", "Sb"], "cartesian_positions_angstrom": [[-0.53, 3.516, -12.836], [-2.524, 9.41, -12.546], [1.565, 8.317, -11.736], [-4.833, 5.932, -12.458], [0.197, 0.71, -12.731], [-3.912, 2.605, -12.809], [2.154, 4.616, -12.598], [-1.986, 6.581, -12.453], [1.99, 5.884, -9.983], [-2.011, 2.492, -9.868], [-5.93, 5.468, -9.796], [-1.984, 5.393, -9.806], [-2.003, 10.512, -9.72], [0.028, 1.992, -8.354], [-3.954, 5.983, -8.264], [0.043, 5.97, -8.336], [-4.019, 2.011, -8.231], [-4.041, 10.043, -8.296], [0.079, 3.978, -7.015], [-3.976, 7.986, -7.006], [-0.038, 0.039, -6.995], [-0.014, 7.967, -7.023], [-4.006, 4.027, -6.919], [-6.048, 4.012, -5.687], [2.053, 4.014, -5.695], [1.978, 8.025, -5.704], [-1.95, 3.999, -5.7], [-1.993, 8.017, -5.702], [-2.006, 10.03, -4.14], [-6.018, 6.018, -4.14], [2.006, 6.018, -4.14], [-2.006, 2.006, -4.14], [-2.006, 6.018, -4.14], [0.0, 10.03, -2.588], [-4.012, 6.018, -2.588], [-4.012, 10.03, -2.588], [0.0, 2.006, -2.588], [0.0, 6.018, -2.588], [-4.012, 4.012, -1.294], [-4.012, 8.024, -1.294], [0.0, 0.0, -1.294], [0.0, 4.012, -1.294], [0.0, 8.024, -1.294], [-6.018, 4.012, 0.0], [2.006, 4.012, 0.0], [2.006, 8.024, 0.0], [-2.006, 4.012, 0.0], [-2.006, 8.024, 0.0], [-2.006, 10.03, 1.552], [-6.018, 6.018, 1.552], [2.006, 6.018, 1.552], [-2.006, 2.006, 1.552], [-2.006, 6.018, 1.552], [0.0, 10.03, 3.104], [-4.012, 6.018, 3.104], [-4.012, 10.03, 3.104], [0.0, 2.006, 3.104], [0.0, 6.018, 3.104], [-4.012, 4.012, 4.398], [-4.012, 8.024, 4.398], [0.0, 0.0, 4.398], [0.0, 4.012, 4.398], [0.0, 8.024, 4.398], [-6.019, 4.0, 5.69], [2.007, 4.016, 5.687], [2.007, 8.027, 5.699], [-2.007, 4.006, 5.691], [-2.002, 8.022, 5.696], [-6.024, 6.014, 7.226], [-2.007, 2.009, 7.261], [2.017, 6.017, 7.25], [-1.993, 10.024, 7.261], [-2.003, 6.009, 7.246], [0.013, 2.038, 8.795], [-4.026, 5.991, 8.775], [0.009, 10.026, 8.829], [-4.001, 10.013, 8.803], [0.004, 6.007, 8.794], [0.016, 0.022, 10.057], [-4.034, 7.975, 10.083], [-0.003, 7.998, 10.107], [-3.99, 4.021, 10.121], [0.019, 4.03, 10.132], [-2.038, 7.968, 11.368], [2.032, 7.978, 11.343], [-6.016, 3.972, 11.39], [2.027, 4.048, 11.45], [-1.983, 4.058, 11.434], [2.693, 6.064, 12.974], [-6.121, 5.981, 12.915], [-2.405, 9.967, 12.93], [-1.925, 6.058, 13.057], [-2.077, 1.964, 12.865], [0.338, 6.888, 14.67], [-0.204, 9.686, 14.74], [-0.122, 2.378, 14.877], [-3.899, 5.441, 14.995], [-7.51, 3.756, 15.551], [-4.856, 8.043, 15.59], [-3.777, 8.526, 18.229], [0.06, 6.483, 17.542], [-5.996, 4.458, 17.99], [-1.865, 2.47, 18.109], [-4.686, 11.356, 18.233], [-0.615, 9.391, 18.114], [-6.492, 7.369, 17.98], [-2.636, 5.323, 17.827], [1.208, 3.5, 21.207], [-2.865, 5.456, 21.202], [3.181, 7.561, 21.251], [-0.82, 9.438, 21.084], [0.479, 6.394, 21.342], [-3.526, 8.317, 21.334], [-1.535, 2.39, 21.042], [-5.585, 4.29, 21.293], [-1.778, 2.525, 24.328], [-5.81, 4.432, 24.213], [0.227, 6.466, 24.209], [-3.834, 8.461, 24.324], [-2.514, 5.368, 24.172], [-6.548, 7.31, 24.129], [-0.49, 9.363, 24.365], [-4.534, 11.345, 24.358]]}}, {"contact_face": "(02-21)", "contact_strains_percent": [0.1, -5.3], "area_angstrom2": 96.6, "formula": "Al24In29P48Sb38", "electron_barrier_eV": 1.11, "hole_barrier_eV": 1.12, "interface_energy_J_per_m2": 0.64, "rough_electron_barriers_at_the_semiconductors_upper_and_lower_faces_from_the_field_in_its_middle_eV": [1.32, 0.9], "k_mesh": [4, 2, 1], "largest_force_eV_per_angstrom": 0.097, "relaxation_settled": true, "thickest_mixed_layer_angstrom": 1.5, "contact_atoms": 38, "contact_atoms_over_3.6_angstrom_from_the_semiconductors": 23, "structure_from_the_learned_potential": {"lattice_angstrom": [[-8.024, 0.0, 0.0], [-4.012, -12.035, 0.0], [0.32, -3.071, 36.825]], "species": ["Sb", "Sb", "Sb", "Sb", "Sb", "Sb", "Sb", "Sb", "Sb", "In", "In", "Sb", "In", "In", "In", "Sb", "P", "P", "P", "P", "P", "P", "Al", "Al", "Al", "Al", "Al", "Al", "P", "P", "P", "P", "P", "P", "In", "In", "In", "In", "In", "In", "P", "P", "P", "P", "P", "P", "Al", "Al", "Al", "Al", "Al", "Al", "P", "P", "P", "P", "P", "P", "In", "In", "In", "In", "In", "In", "P", "P", "P", "P", "P", "P", "Al", "Al", "Al", "Al", "Al", "Al", "P", "P", "P", "P", "P", "P", "In", "In", "In", "In", "In", "In", "P", "P", "P", "P", "P", "P", "Al", "Al", "Al", "Al", "Al", "Al", "P", "P", "P", "P", "P", "P", "In", "In", "In", "In", "In", "In", "Sb", "Sb", "Sb", "Sb", "Sb", "Sb", "Sb", "Sb", "Sb", "Sb", "Sb", "Sb", "Sb", "Sb", "Sb", "Sb", "Sb", "Sb", "Sb", "Sb", "Sb", "Sb", "Sb", "Sb", "Sb", "Sb", "Sb"], "cartesian_positions_angstrom": [[-5.812, -6.64, -13.954], [-4.677, -10.831, -13.74], [-7.245, -2.816, -13.635], [-8.008, -5.38, -12.688], [-7.158, -9.612, -12.916], [-1.654, -1.592, -12.571], [-4.472, -0.006, -11.889], [-3.409, -3.785, -11.759], [-2.552, -8.074, -11.654], [-5.396, -7.884, -11.165], [-2.156, -5.773, -9.984], [-5.95, -2.495, -10.023], [-9.948, -10.312, -10.072], [-1.827, -1.402, -9.725], [-6.194, -5.457, -9.896], [-5.904, -10.449, -9.658], [-3.993, -2.035, -8.368], [-8.169, -5.934, -8.356], [-7.881, -2.01, -8.236], [-4.113, -5.97, -8.317], [-8.016, -10.021, -8.286], [-3.85, -10.088, -8.222], [-8.028, -7.941, -7.046], [-4.024, -0.022, -7.013], [-4.001, -7.964, -7.027], [-4.018, -4.025, -6.99], [-8.081, -4.012, -6.968], [-7.943, -0.04, -6.919], [-10.02, -8.024, -5.723], [-2.038, -4.001, -5.672], [-6.019, -8.024, -5.737], [-6.04, -4.007, -5.706], [-9.973, -12.038, -5.653], [-6.007, -12.052, -5.726], [-10.03, -10.03, -4.14], [-2.006, -6.018, -4.14], [-6.018, -10.03, -4.14], [-6.018, -6.018, -4.14], [-6.018, -2.006, -4.14], [-2.006, -2.006, -4.14], [-8.024, -10.03, -2.588], [-8.024, -6.018, -2.588], [-4.012, -10.03, -2.588], [-4.012, -6.018, -2.588], [-4.012, -2.006, -2.588], [-8.024, -2.006, -2.588], [-8.024, -8.024, -1.294], [-8.024, -4.012, -1.294], [-4.012, -8.024, -1.294], [-4.012, -4.012, -1.294], [-8.024, -12.035, -1.294], [0.0, 0.0, -1.294], [-10.03, -8.024, 0.0], [-2.006, -4.012, 0.0], [-6.018, -8.024, 0.0], [-6.018, -4.012, 0.0], [-10.03, -12.035, 0.0], [-6.018, -12.035, 0.0], [-10.03, -10.03, 1.552], [-2.006, -6.018, 1.552], [-6.018, -10.03, 1.552], [-6.018, -6.018, 1.552], [-6.018, -2.006, 1.552], [-2.006, -2.006, 1.552], [-8.024, -10.03, 3.104], [-8.024, -6.018, 3.104], [-4.012, -10.03, 3.104], [-4.012, -6.018, 3.104], [-4.012, -2.006, 3.104], [-8.024, -2.006, 3.104], [-8.024, -8.024, 4.398], [-8.024, -4.012, 4.398], [-4.012, -8.024, 4.398], [-4.012, -4.012, 4.398], [-8.024, -12.035, 4.398], [0.0, 0.0, 4.398], [-10.028, -8.026, 5.689], [-2.01, -4.024, 5.696], [-6.019, -8.025, 5.688], [-6.015, -4.017, 5.699], [-10.027, -12.039, 5.693], [-6.019, -12.046, 5.682], [-6.012, -10.039, 7.231], [-2.026, -2.011, 7.243], [-6.013, -2.007, 7.256], [-10.023, -10.027, 7.248], [-2.018, -6.03, 7.264], [-6.024, -6.027, 7.261], [-8.039, -2.009, 8.77], [-8.006, -10.081, 8.793], [-4.014, -9.989, 8.783], [-8.033, -6.074, 8.811], [-4.022, -6.01, 8.83], [-4.012, -2.006, 8.833], [-4.014, -12.012, 10.03], [-8.039, -4.028, 10.058], [-8.01, -8.106, 10.11], [-8.003, -12.047, 10.153], [-4.015, -4.008, 10.148], [-4.018, -8.006, 10.139], [-10.076, -12.055, 11.381], [-6.049, -4.027, 11.382], [-10.022, -8.103, 11.399], [-5.951, -12.007, 11.403], [-1.999, -4.038, 11.399], [-6.023, -8.002, 11.462], [-6.59, -2.029, 12.876], [-9.402, -6.07, 12.825], [-6.609, -5.971, 12.936], [-10.303, -10.086, 13.0], [-1.468, -2.024, 12.897], [-5.872, -9.998, 13.019], [-8.107, -10.956, 14.643], [-3.863, -1.798, 14.441], [-6.996, -1.235, 15.874], [-3.036, -6.644, 15.034], [-4.111, -9.345, 15.268], [-5.587, -5.256, 15.513], [-6.612, -7.742, 16.548], [-8.051, -3.803, 16.617], [-5.334, -11.883, 16.753], [-9.671, -6.469, 17.504], [-8.263, -10.433, 17.512], [-2.975, -2.331, 17.162], [-5.311, -0.959, 18.297], [-10.63, -9.035, 18.548], [-3.984, -4.967, 18.566], [-7.008, -3.617, 19.314], [-4.269, -11.592, 19.392], [-5.588, -7.5, 19.226], [-1.278, -2.202, 20.4], [-6.6, -10.148, 20.267], [-7.911, -6.18, 20.458], [-2.939, -4.648, 21.213], [-4.227, -0.681, 21.322], [-9.514, -8.773, 21.326], [-5.279, -3.27, 22.272], [-10.634, -11.404, 22.299], [-3.808, -7.383, 22.327]]}, "structure_relaxed_in_r2scan": {"lattice_angstrom": [[-8.024, 0.0, 0.0], [-4.012, -12.035, 0.0], [0.316, -3.083, 36.858]], "species": ["Sb", "Sb", "Sb", "Sb", "Sb", "Sb", "Sb", "Sb", "Sb", "In", "In", "Sb", "In", "In", "In", "Sb", "P", "P", "P", "P", "P", "P", "Al", "Al", "Al", "Al", "Al", "Al", "P", "P", "P", "P", "P", "P", "In", "In", "In", "In", "In", "In", "P", "P", "P", "P", "P", "P", "Al", "Al", "Al", "Al", "Al", "Al", "P", "P", "P", "P", "P", "P", "In", "In", "In", "In", "In", "In", "P", "P", "P", "P", "P", "P", "Al", "Al", "Al", "Al", "Al", "Al", "P", "P", "P", "P", "P", "P", "In", "In", "In", "In", "In", "In", "P", "P", "P", "P", "P", "P", "Al", "Al", "Al", "Al", "Al", "Al", "P", "P", "P", "P", "P", "P", "In", "In", "In", "In", "In", "In", "Sb", "Sb", "Sb", "Sb", "Sb", "Sb", "Sb", "Sb", "Sb", "Sb", "Sb", "Sb", "Sb", "Sb", "Sb", "Sb", "Sb", "Sb", "Sb", "Sb", "Sb", "Sb", "Sb", "Sb", "Sb", "Sb", "Sb"], "cartesian_positions_angstrom": [[-5.894, -6.603, -13.967], [-4.674, -10.859, -13.771], [-7.291, -2.779, -13.628], [-8.134, -5.328, -12.752], [-7.161, -9.596, -12.959], [-1.731, -1.61, -12.573], [-4.513, 0.018, -11.888], [-3.439, -3.825, -11.781], [-2.625, -8.085, -11.642], [-5.446, -7.869, -11.178], [-2.141, -5.771, -10.006], [-5.904, -2.541, -10.045], [-9.959, -10.321, -10.05], [-1.83, -1.392, -9.732], [-6.156, -5.491, -9.859], [-5.896, -10.43, -9.657], [-3.983, -2.037, -8.371], [-8.167, -5.95, -8.358], [-7.856, -2.01, -8.278], [-4.076, -5.976, -8.299], [-8.009, -10.022, -8.289], [-3.85, -10.082, -8.212], [-8.027, -7.948, -7.039], [-4.018, -0.024, -7.011], [-3.992, -7.963, -7.011], [-3.998, -4.028, -6.983], [-8.07, -4.012, -6.986], [-7.938, -0.049, -6.929], [-10.016, -8.024, -5.708], [-2.02, -3.997, -5.668], [-6.018, -8.023, -5.73], [-6.034, -4.008, -5.71], [-9.972, -12.039, -5.653], [-5.999, -12.052, -5.725], [-10.03, -10.03, -4.14], [-2.006, -6.018, -4.14], [-6.018, -10.03, -4.14], [-6.018, -6.018, -4.14], [-6.018, -2.006, -4.14], [-2.006, -2.006, -4.14], [-8.024, -10.03, -2.588], [-8.024, -6.018, -2.588], [-4.012, -10.03, -2.588], [-4.012, -6.018, -2.588], [-4.012, -2.006, -2.588], [-8.024, -2.006, -2.588], [-8.024, -8.024, -1.294], [-8.024, -4.012, -1.294], [-4.012, -8.024, -1.294], [-4.012, -4.012, -1.294], [-8.024, -12.035, -1.294], [0.0, 0.0, -1.294], [-10.03, -8.024, 0.0], [-2.006, -4.012, 0.0], [-6.018, -8.024, 0.0], [-6.018, -4.012, 0.0], [-10.03, -12.035, 0.0], [-6.018, -12.035, 0.0], [-10.03, -10.03, 1.552], [-2.006, -6.018, 1.552], [-6.018, -10.03, 1.552], [-6.018, -6.018, 1.552], [-6.018, -2.006, 1.552], [-2.006, -2.006, 1.552], [-8.024, -10.03, 3.104], [-8.024, -6.018, 3.104], [-4.012, -10.03, 3.104], [-4.012, -6.018, 3.104], [-4.012, -2.006, 3.104], [-8.024, -2.006, 3.104], [-8.024, -8.024, 4.398], [-8.024, -4.012, 4.398], [-4.012, -8.024, 4.398], [-4.012, -4.012, 4.398], [-8.024, -12.035, 4.398], [0.0, 0.0, 4.398], [-10.026, -8.019, 5.692], [-2.008, -4.02, 5.698], [-6.017, -8.021, 5.69], [-6.014, -4.01, 5.699], [-10.027, -12.033, 5.695], [-6.018, -12.042, 5.685], [-6.001, -10.035, 7.231], [-2.019, -2.008, 7.243], [-6.006, -2.001, 7.257], [-10.01, -10.022, 7.247], [-2.003, -6.025, 7.264], [-6.013, -6.02, 7.253], [-8.032, -2.003, 8.77], [-7.994, -10.074, 8.79], [-3.999, -9.98, 8.775], [-8.014, -6.058, 8.803], [-4.012, -5.998, 8.814], [-4.004, -1.996, 8.828], [-4.002, -12.001, 10.024], [-8.029, -4.022, 10.061], [-7.984, -8.092, 10.093], [-7.992, -12.039, 10.153], [-4.01, -3.999, 10.136], [-4.001, -7.991, 10.123], [-10.069, -12.045, 11.383], [-6.034, -4.01, 11.382], [-9.995, -8.063, 11.367], [-5.931, -11.991, 11.403], [-1.994, -4.036, 11.393], [-5.999, -7.987, 11.453], [-6.595, -2.02, 12.877], [-9.367, -6.058, 12.825], [-6.593, -5.962, 12.932], [-10.251, -10.04, 12.948], [-1.468, -2.021, 12.879], [-5.858, -9.981, 13.01], [-8.098, -10.896, 14.618], [-3.865, -1.724, 14.416], [-7.03, -1.258, 15.953], [-3.011, -6.704, 15.019], [-4.036, -9.394, 15.23], [-5.552, -5.274, 15.512], [-6.607, -7.729, 16.54], [-8.043, -3.908, 16.629], [-5.404, -11.905, 16.798], [-9.729, -6.463, 17.545], [-8.326, -10.412, 17.523], [-3.027, -2.323, 17.117], [-5.34, -0.941, 18.33], [-10.677, -9.054, 18.617], [-4.037, -4.992, 18.59], [-7.051, -3.635, 19.324], [-4.313, -11.555, 19.391], [-5.604, -7.468, 19.234], [-1.314, -2.222, 20.426], [-6.622, -10.12, 20.271], [-7.958, -6.172, 20.487], [-2.959, -4.649, 21.227], [-4.228, -0.668, 21.345], [-9.528, -8.786, 21.394], [-5.294, -3.265, 22.321], [-10.671, -11.43, 22.371], [-3.851, -7.396, 22.342]]}}, {"contact_face": "(11-20)", "contact_strains_percent": [6.7, 3.8], "area_angstrom2": 96.6, "formula": "Al24In31P48Sb41", "electron_barrier_eV": 1.08, "hole_barrier_eV": 1.15, "interface_energy_J_per_m2": 0.59, "rough_electron_barriers_at_the_semiconductors_upper_and_lower_faces_from_the_field_in_its_middle_eV": [1.2, 0.97], "k_mesh": [4, 2, 1], "largest_force_eV_per_angstrom": 0.092, "relaxation_settled": true, "thickest_mixed_layer_angstrom": 2.5, "contact_atoms": 41, "contact_atoms_over_3.6_angstrom_from_the_semiconductors": 26, "structure_from_the_learned_potential": {"lattice_angstrom": [[8.024, 0.0, 0.0], [0.0, 12.035, 0.0], [-1.379, -1.712, 39.91]], "species": ["Sb", "Sb", "Sb", "Sb", "Sb", "Sb", "Sb", "Sb", "Sb", "Sb", "Sb", "Sb", "In", "In", "In", "In", "In", "In", "P", "P", "P", "P", "P", "P", "Al", "Al", "Al", "Al", "Al", "Al", "P", "P", "P", "P", "P", "P", "In", "In", "In", "In", "In", "In", "P", "P", "P", "P", "P", "P", "Al", "Al", "Al", "Al", "Al", "Al", "P", "P", "P", "P", "P", "P", "In", "In", "In", "In", "In", "In", "P", "P", "P", "P", "P", "P", "Al", "Al", "Al", "Al", "Al", "Al", "P", "P", "P", "P", "P", "P", "In", "In", "In", "In", "In", "In", "P", "P", "P", "P", "P", "P", "Al", "Al", "Al", "Al", "Al", "Al", "P", "P", "P", "P", "P", "P", "In", "In", "In", "In", "In", "In", "Sb", "Sb", "Sb", "Sb", "Sb", "In", "Sb", "Sb", "Sb", "Sb", "Sb", "Sb", "Sb", "Sb", "Sb", "Sb", "Sb", "Sb", "Sb", "Sb", "Sb", "Sb", "Sb", "Sb", "Sb", "Sb", "Sb", "Sb", "Sb", "Sb"], "cartesian_positions_angstrom": [[3.976, 9.044, -14.204], [3.879, 2.879, -14.219], [6.266, 7.307, -14.364], [1.641, 4.66, -14.412], [1.129, 11.196, -14.124], [6.757, 0.791, -14.119], [6.261, 4.028, -11.902], [1.777, 7.995, -11.888], [2.601, 0.068, -11.721], [5.451, 11.992, -11.663], [6.981, 8.016, -11.669], [1.048, 4.036, -11.677], [2.074, 9.972, -9.912], [5.96, 2.115, -9.877], [6.102, 5.941, -9.864], [1.918, 6.088, -9.844], [1.934, 2.044, -9.848], [6.1, 9.986, -9.826], [4.014, 6.024, -8.389], [7.957, 1.985, -8.289], [0.089, 10.064, -8.294], [3.968, 2.063, -8.302], [4.051, 9.989, -8.31], [-0.007, 6.023, -8.197], [3.997, 4.054, -7.002], [4.031, 7.998, -7.006], [4.016, 0.008, -7.026], [0.016, 8.052, -6.966], [8.015, 3.998, -6.964], [8.028, 0.006, -6.972], [6.01, 0.0, -5.707], [5.998, 4.011, -5.698], [6.024, 8.026, -5.696], [2.023, -0.001, -5.707], [2.006, 4.012, -5.693], [2.033, 8.024, -5.699], [6.018, 10.03, -4.14], [6.018, 2.006, -4.14], [6.018, 6.018, -4.14], [2.006, 10.03, -4.14], [2.006, 2.006, -4.14], [2.006, 6.018, -4.14], [0.0, 10.03, -2.588], [0.0, 2.006, -2.588], [0.0, 6.018, -2.588], [4.012, 10.03, -2.588], [4.012, 2.006, -2.588], [4.012, 6.018, -2.588], [0.0, 0.0, -1.294], [0.0, 4.012, -1.294], [0.0, 8.024, -1.294], [4.012, 12.035, -1.294], [4.012, 4.012, -1.294], [4.012, 8.024, -1.294], [6.018, 0.0, 0.0], [6.018, 4.012, 0.0], [6.018, 8.024, 0.0], [2.006, 0.0, 0.0], [2.006, 4.012, 0.0], [2.006, 8.024, 0.0], [6.018, 10.03, 1.552], [6.018, 2.006, 1.552], [6.018, 6.018, 1.552], [2.006, 10.03, 1.552], [2.006, 2.006, 1.552], [2.006, 6.018, 1.552], [0.0, 10.03, 3.104], [0.0, 2.006, 3.104], [0.0, 6.018, 3.104], [4.012, 10.03, 3.104], [4.012, 2.006, 3.104], [4.012, 6.018, 3.104], [0.0, 0.0, 4.398], [0.0, 4.012, 4.398], [0.0, 8.024, 4.398], [4.012, 12.035, 4.398], [4.012, 4.012, 4.398], [4.012, 8.024, 4.398], [6.018, -0.01, 5.698], [6.024, 4.009, 5.698], [6.021, 8.014, 5.694], [2.006, -0.007, 5.692], [2.001, 4.011, 5.692], [2.003, 8.012, 5.683], [6.032, 6.016, 7.259], [1.991, 6.018, 7.249], [6.018, 2.0, 7.248], [6.016, 10.016, 7.255], [2.001, 2.003, 7.238], [1.99, 10.012, 7.237], [3.993, 9.997, 8.774], [4.006, 6.006, 8.786], [4.004, 2.027, 8.794], [8.031, 6.038, 8.838], [8.028, 1.959, 8.804], [8.026, 10.004, 8.819], [4.003, 7.994, 10.09], [8.042, 3.982, 10.053], [3.989, -0.011, 10.028], [4.007, 4.032, 10.106], [8.025, 8.046, 10.187], [0.009, 11.992, 10.136], [2.051, 8.022, 11.463], [1.979, 3.978, 11.412], [5.966, 8.038, 11.433], [6.061, 4.017, 11.363], [5.959, 11.953, 11.336], [2.051, 11.983, 11.402], [1.856, 5.976, 12.99], [6.156, 6.005, 12.964], [5.91, 1.952, 12.812], [2.586, 10.026, 13.029], [5.523, 10.037, 13.03], [2.199, 1.962, 12.951], [8.024, 7.007, 14.803], [0.028, 10.362, 14.583], [7.994, 1.241, 14.55], [4.022, 5.168, 14.674], [4.116, 2.376, 14.986], [-0.666, 5.32, 16.959], [-0.287, 2.404, 17.129], [2.338, 1.256, 17.43], [5.106, 11.184, 17.362], [7.593, 9.696, 17.361], [2.424, 7.74, 17.405], [4.379, 5.57, 17.437], [0.995, 6.096, 19.312], [3.643, 9.6, 19.326], [6.063, 1.015, 19.441], [1.154, 11.213, 19.359], [3.691, 2.779, 19.467], [6.512, 7.578, 19.646], [5.126, 5.849, 21.617], [-0.389, 9.533, 21.528], [2.304, 1.323, 21.598], [5.302, 11.175, 21.687], [-0.106, 2.901, 21.66], [2.66, 7.411, 21.684], [1.173, 5.789, 23.662], [3.71, 9.441, 23.849], [6.457, 1.296, 23.611], [1.304, 11.148, 23.883], [3.864, 2.735, 23.674], [6.606, 7.28, 23.757]]}, "structure_relaxed_in_r2scan": {"lattice_angstrom": [[8.024, 0.0, 0.0], [0.0, 12.035, 0.0], [-1.221, -1.635, 39.984]], "species": ["Sb", "Sb", "Sb", "Sb", "Sb", "Sb", "Sb", "Sb", "Sb", "Sb", "Sb", "Sb", "In", "In", "In", "In", "In", "In", "P", "P", "P", "P", "P", "P", "Al", "Al", "Al", "Al", "Al", "Al", "P", "P", "P", "P", "P", "P", "In", "In", "In", "In", "In", "In", "P", "P", "P", "P", "P", "P", "Al", "Al", "Al", "Al", "Al", "Al", "P", "P", "P", "P", "P", "P", "In", "In", "In", "In", "In", "In", "P", "P", "P", "P", "P", "P", "Al", "Al", "Al", "Al", "Al", "Al", "P", "P", "P", "P", "P", "P", "In", "In", "In", "In", "In", "In", "P", "P", "P", "P", "P", "P", "Al", "Al", "Al", "Al", "Al", "Al", "P", "P", "P", "P", "P", "P", "In", "In", "In", "In", "In", "In", "Sb", "Sb", "Sb", "Sb", "Sb", "In", "Sb", "Sb", "Sb", "Sb", "Sb", "Sb", "Sb", "Sb", "Sb", "Sb", "Sb", "Sb", "Sb", "Sb", "Sb", "Sb", "Sb", "Sb", "Sb", "Sb", "Sb", "Sb", "Sb", "Sb"], "cartesian_positions_angstrom": [[3.948, 9.026, -14.217], [3.799, 2.837, -14.319], [6.239, 7.318, -14.319], [1.584, 4.6, -14.361], [1.0, 11.152, -14.13], [6.712, 0.763, -14.114], [6.23, 4.004, -11.877], [1.79, 8.013, -11.868], [2.672, 0.159, -11.808], [5.487, 11.934, -11.667], [6.992, 8.022, -11.641], [1.024, 4.011, -11.64], [2.106, 10.066, -9.97], [5.968, 2.069, -9.883], [6.089, 5.938, -9.874], [1.935, 6.083, -9.849], [1.957, 2.001, -9.819], [6.119, 9.965, -9.782], [4.018, 6.025, -8.376], [7.963, 1.986, -8.29], [0.131, 10.07, -8.304], [3.988, 2.061, -8.292], [4.05, 10.0, -8.316], [-0.007, 6.027, -8.22], [4.007, 4.051, -7.0], [4.028, 8.006, -7.011], [4.023, 0.008, -7.025], [0.027, 8.05, -6.982], [8.02, 4.005, -6.977], [8.034, 0.005, -6.975], [6.016, -0.0, -5.701], [6.008, 4.014, -5.692], [6.03, 8.03, -5.701], [2.026, 0.0, -5.699], [2.007, 4.013, -5.692], [2.032, 8.024, -5.693], [6.018, 10.03, -4.14], [6.018, 2.006, -4.14], [6.018, 6.018, -4.14], [2.006, 10.03, -4.14], [2.006, 2.006, -4.14], [2.006, 6.018, -4.14], [0.0, 10.03, -2.588], [0.0, 2.006, -2.588], [0.0, 6.018, -2.588], [4.012, 10.03, -2.588], [4.012, 2.006, -2.588], [4.012, 6.018, -2.588], [0.0, 0.0, -1.294], [0.0, 4.012, -1.294], [0.0, 8.024, -1.294], [4.012, 12.035, -1.294], [4.012, 4.012, -1.294], [4.012, 8.024, -1.294], [6.018, 0.0, 0.0], [6.018, 4.012, 0.0], [6.018, 8.024, 0.0], [2.006, 0.0, 0.0], [2.006, 4.012, 0.0], [2.006, 8.024, 0.0], [6.018, 10.03, 1.552], [6.018, 2.006, 1.552], [6.018, 6.018, 1.552], [2.006, 10.03, 1.552], [2.006, 2.006, 1.552], [2.006, 6.018, 1.552], [0.0, 10.03, 3.104], [0.0, 2.006, 3.104], [0.0, 6.018, 3.104], [4.012, 10.03, 3.104], [4.012, 2.006, 3.104], [4.012, 6.018, 3.104], [0.0, 0.0, 4.398], [0.0, 4.012, 4.398], [0.0, 8.024, 4.398], [4.012, 12.035, 4.398], [4.012, 4.012, 4.398], [4.012, 8.024, 4.398], [6.018, -0.007, 5.7], [6.022, 4.012, 5.7], [6.02, 8.018, 5.698], [2.004, -0.004, 5.693], [2.0, 4.012, 5.695], [2.002, 8.015, 5.69], [6.029, 6.016, 7.262], [1.988, 6.016, 7.254], [6.016, 2.001, 7.252], [6.016, 10.02, 7.259], [1.997, 2.003, 7.242], [1.988, 10.018, 7.24], [3.99, 10.005, 8.773], [4.002, 6.001, 8.787], [4.001, 2.027, 8.792], [8.025, 6.029, 8.834], [8.024, 1.964, 8.804], [8.023, 10.009, 8.818], [3.991, 7.996, 10.084], [8.025, 3.979, 10.069], [3.984, -0.005, 10.035], [3.997, 4.024, 10.118], [8.015, 8.04, 10.178], [0.002, 11.997, 10.138], [2.037, 8.025, 11.453], [1.965, 3.983, 11.422], [5.953, 8.035, 11.416], [6.042, 4.013, 11.384], [5.954, 11.956, 11.347], [2.042, 11.99, 11.41], [1.828, 5.99, 12.988], [6.086, 6.017, 12.97], [5.933, 1.948, 12.842], [2.56, 10.021, 13.024], [5.506, 10.024, 13.016], [2.145, 1.967, 12.97], [7.966, 6.959, 14.785], [0.001, 10.283, 14.557], [7.979, 1.182, 14.589], [3.971, 5.182, 14.686], [4.086, 2.388, 14.978], [-0.687, 5.368, 17.021], [-0.304, 2.423, 17.118], [2.338, 1.335, 17.413], [5.075, 11.164, 17.322], [7.536, 9.677, 17.344], [2.424, 7.729, 17.46], [4.37, 5.558, 17.45], [0.921, 6.059, 19.325], [3.627, 9.619, 19.31], [6.089, 1.037, 19.412], [1.123, 11.185, 19.304], [3.707, 2.814, 19.49], [6.502, 7.582, 19.68], [5.206, 5.901, 21.702], [-0.345, 9.62, 21.514], [2.292, 1.335, 21.572], [5.357, 11.224, 21.708], [-0.124, 2.898, 21.593], [2.763, 7.439, 21.788], [1.275, 5.805, 23.751], [3.727, 9.452, 23.858], [6.498, 1.318, 23.583], [1.306, 11.117, 23.918], [3.902, 2.741, 23.608], [6.721, 7.312, 23.845]]}}], "notes_on_the_results": {"notes": ["in 2 of its 3 cells the two crystals have mixed, so the interface isn't abrupt: the barrier there is that of the mixed layer found, and not of the contact's own crystal and face, and the interface energy includes the heat of that reaction, as far as this thin cell and short search let it go", "the search could add or remove atoms at the chemical potentials given, as if from a reservoir, and the interface energy includes what that gained; had the two crystals been their only source, with pure elements left over or the alloy's proportions shifted, the same cells would give 0.80 J/m², or less if those elements reacted in turn", "along (001) this ordered alloy is a stack of pure planes, and the search tried only three of each face's four endings, so which parent compound's layer meets the contact, and a surplus of up to a plane, may come from that limit or from only a slight preference"]}, "run_times": ["structure search with the learned potential PET-MAD, 3 runs (123 to 144 atoms): 439 to 541 s each on 16 vCPUs (AMD EPYC, Intel Xeon).", "r²SCAN relaxation in our DFT code, 3 runs (123 to 144 atoms): 98 to 125 s each on 16 vCPUs (AMD EPYC).", "r²SCAN single point in our DFT code (123 atoms): 832 s on 16 vCPUs (Intel Xeon).", "r²SCAN single point in our DFT code, 2 runs (139 to 144 atoms): 135 to 156 s each on 16 vCPUs (AMD EPYC)."]}